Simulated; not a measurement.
{"formula": "Ta2FeAl3", "space_group": "P6_3/mmc", "property": "electric field gradients and quadrupole couplings", "method": {"name": "r²SCAN", "program": "dft", "known_error": "In our tests on 74 crystals, none a known magnet or with a U, 83 quadrupole couplings lay typically 10% from the measured ones, but small ones can be far off, and in four salts with nearly degenerate d orbitals Fe's Mössbauer splittings were mostly 1.6 to 3 times too large."}, "notes": ["The gradients are for atoms at rest. Vzz is the tensor's principal value of largest size. A coupling is the size of eQVzz/h, for the isotope's tabulated quadrupole moment Q (Stone, IAEA, INDC(NDS)-0833, 2021).", "Spin–orbit coupling is left out, which can move the gradients at and beside Ta. In our tests it moved some heavy elements' by next to nothing, and Bi's in Bi₂Se₃ by over half.", "The gradients are those of the magnetic state, whose order, uneven filling of the orbitals or slight distortion can give a site a gradient or an asymmetry that the structure's symmetry forbids. Where it makes a site's atoms differ, the largest is given. An NQR line leaves out the hyperfine field of that order, which would split it.", "The remaining notes are on the crystal's structure and ground state.", "r²SCAN can give a metal moments that are too large, or that the real one lacks, and can choose the wrong order."], "caution": "Some of these results are doubtful; see the notes after them.", "values": {"sites": {"Ta": {"Vzz_1e21_V_per_m2": 3.31, "asymmetry": 0.0, "isotope": "181Ta", "quadrupole_coupling_size_MHz": 254, "highest_NQR_line_MHz": 54.3}, "Fe": {"Vzz_1e21_V_per_m2": 1.44, "asymmetry": 0.0}, "Al": {"Vzz_1e21_V_per_m2": -1.2, "asymmetry": 0.13, "Vzz_axis": "along c", "isotope": "27Al", "quadrupole_coupling_size_MHz": 4.24, "highest_NQR_line_MHz": 1.27}}}, "structure": {"cell": {"a": 5.058, "c": 8.041}, "sites": [["Ta", "4f", "1/3", "2/3", 0.0647], ["Fe", "2a", 0, 0, 0], ["Al", "6h", 0.8325, 0.665, 0.25]], "relaxed_in": "r²SCAN", "starting_structure": "a calculated one from the Open Quantum Materials Database"}, "ground_state": {"method": "r²SCAN", "program": "dft", "energy_above_hull_meV_per_atom": 0, "magnetic_order": "antiferromagnetic"}, "notes_on_the_results": {"notes": ["By Löwdin's projections, Al's p orbital along the axis of Vzz holds 0.95 electrons, and the two across it 0.78 each on average. These counts move charge from anions to cations, so they compare only between sites with like neighbours, and to about 0.03 electron. In our tests an imbalance of under 0.2 electron followed the gradient poorly.", "At Ta and Fe, a coarser mesh of k-points may change the gradient by up to a quarter, or by 0.04 × 10²¹ V/m² where it is small."]}, "run_times": {"this_property": ["r²SCAN single point with electric field gradients, 2 runs (12 atoms, spin-polarised): 19 s (600 k-points) and 39 s (1,352 k-points) on 16 vCPUs (AMD EPYC).", "r²SCAN single point (12 atoms, 600 k-points, spin-polarised): 21 s on 16 vCPUs (AMD EPYC).", "Together these used 21 vCPU-minutes."]}}